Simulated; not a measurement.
{"formula": "Rb2Pb3Cl8", "space_group": "C2/m", "property": "band gap", "method": {"name": "HSE06, without phonons or spin–orbit coupling, but for the values that name the coupling", "program": "dft", "known_error": "In our tests on ten halides of Tl or Pb, HSE06 without spin–orbit coupling missed the measured gap by 0.3 eV on average, either way."}, "notes": ["HSE06's band edges were sought on its k-mesh, at points where the ground state's bands lie at or near their edges, and where its own levels pointed to a narrower gap. So a place that symmetry doesn't fix is usually taken from those bands, and is only rough.", "The change that spin–orbit coupling makes to the gap is from HSE06 made self-consistent with it.", "In our tests on five halides of Tl or Pb, HSE06's gap with the coupling was 0.4 to 1.0 eV narrower than the measured one.", "Coordinates of k are in the reciprocal axes of the conventional cell."], "structure": {"cell": {"a": 15.668, "b": 8.597, "c": 7.344, "beta": 109.2}, "sites": [["Rb", "4i", 0.2691, 0, 0.8354], ["Pb", "2a", 0, 0, 0], ["Pb", "4h", 0, 0.2599, 0.5], ["Cl", "4i", 0.1083, 0, 0.4079], ["Cl", "4i", 0.3852, 0, 0.5422], ["Cl", "8j", 0.1107, 0.2287, 0.8985]], "relaxed_in": "r²SCAN+rVV10", "starting_structure": "a calculated one from the Alexandria database"}, "values": {"band_gap_eV": 4.36, "gap_type": "indirect", "valence_top_at": "near k = (0, 0.3, 0)", "conduction_bottom_at": "zone-boundary point k = (1, 0, 0)", "least_direct_gap_eV": 4.43, "least_direct_gap_at": "zone-boundary point k = (1, 0, 0)", "band_gap_with_spin_orbit_eV": 3.91, "least_direct_gap_with_spin_orbit_eV": 3.97}, "ground_state": {"method": "r²SCAN+rVV10", "program": "dft", "energy_above_hull_meV_per_atom": 73, "band_gap_eV": 3.78, "band_gap_with_spin_orbit_eV": 3.32, "magnetic_order": "none"}, "run_times": {"this_property": ["HSE06 single point with band energies, 2 runs (13 atoms): 17 s (16 k-points, bands at 5 k-points) and 18 s (8 k-points, bands at 2 k-points) on 16 vCPUs (Intel Xeon).", "HSE06+SOC single point with band energies (13 atoms, 8 k-points, bands at 2 k-points): 1.8 min on 16 vCPUs (Intel Xeon).", "Together these used 38 vCPU-minutes."]}}